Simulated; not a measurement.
{"formula": "Al8SbAs7", "space_group": "F-43m", "property": "a dopant's or impurity's charge states, levels and formation energy", "of": {"defect": "interstitial Au"}, "series": ["Guests between the atoms in Al8SbAs7 (F-43m)", "Au between the atoms in different crystals"], "results": {"r²SCAN": {"method": {"name": "r²SCAN supercell at one k-point, searched from several starting structures in PBEsol, corrected for its size, and set against HSE06's band edges, with the energies of the states that are stable or nearly so from a larger supercell of 128 atoms at four k-points", "program": "VASP 6.6.1 for the supercells and the alignment of the band edges, and our DFT code for the host's permittivities, gap in HSE06 and competing phases, with our own scripts for the search, the relaxations and the size correction", "known_error": "As it's run here, against 10 measured levels of interstitials (all in Si or Ge), this method was 0.08 eV off on average, or 7% of the gap (18% at worst), where guessing mid-gap is 27% off. Any that it didn't find in the gap (2) count as at its edge. That passed our mark. As it's run here, against 33 measured levels of 4d and 5d metals on a site (21 in Si or Ge), this method was 0.18 eV off on average, or 14% of the gap (35% at worst), and mostly too high, where guessing mid-gap is 26% off. Any that it didn't find in the gap (5) count as at its edge. That passed our mark. The tests of the method as it's run here weren't blind: the calculation, and our rules for which values count, were refined after results on those cases had been seen, though nothing was fitted to them. Formation energies were checked only for 8 interstitial 3d metals in Si, and were 0.43 eV (16%) from measured ones on average, and mostly too low.", "formation_energies": "They are VASP's, all raised by 0.02 eV, which is our DFT code's difference from it on single points at a charge of +1, each with its own elements. That is because VASP's PAW files here are lighter."}, "values": {"host_band_gap_in_HSE06_eV": 1.65, "stable_charges": null, "transition_levels": [{"charges": "+1/0", "above_valence_band_eV": null, "below_conduction_band_eV": null}, {"charges": "0/-1", "above_valence_band_eV": null, "below_conduction_band_eV": null}], "formation_energy_with_fermi_level_at_valence_band_top_eV": {"+1": 1.43, "0": null, "-1": 3.96}, "formation_energy_with_fermi_level_in_mid_gap_eV": null, "growth_for_these_energies": {"favours_the_defect": "most", "in_equilibrium_with": ["the phases into which the crystal would decompose, in its place", "elemental Sb", "solid AlSb from the Materials Project", "solid AuAl₂ from the Materials Project"]}, "unpaired_electrons": {"+1": 0, "0": 1, "-1": 0}}, "bader_charges": {"method": "Bader's partition of r²SCAN's density in our DFT code, on VASP's structures and spins, in units of e. They are usually much smaller than formal charges.", "by_the_cell's_charge": {"+1": {"guest": -0.94, "nearest_neighbours": [{"element": "Al", "count": 3, "mean_charge": 2.07, "in_the_perfect_crystal": 2.07}, {"element": "Sb", "count": 1, "mean_charge": -1.48, "in_the_perfect_crystal": -1.97}, {"element": "As", "count": 2, "mean_charge": -1.64, "in_the_perfect_crystal": -2.09}]}, "−1": {"guest": -1.29, "nearest_neighbours": [{"element": "Al", "count": 4, "mean_charge": 2.09, "in_the_perfect_crystal": 2.09}, {"element": "As", "count": 6, "mean_charge": -1.97, "in_the_perfect_crystal": -2.09}]}}}, "second_code": {"method": "Our DFT code repeated the stable states in r²SCAN as single points on VASP's structures and spins, with its own PAW files and its own energies of the elements. It then searched each for a lower electronic state, with the spin free and the atoms held. The structures, the band edges, any change in a larger supercell and any hydrogen-like estimate are taken from the first calculation, so those aren't checked. For a localised carrier only the closed shell at its structure was repeated, since its energy is taken from that.", "search_by_charge": {"+1": "It found no state more than 0.05 eV lower.", "−1": "It found no state more than 0.05 eV lower."}}}, "HSE06": {"method": {"name": "HSE06 supercell at one k-point, with the atoms relaxed from where r²SCAN left them after a search in PBEsol, and corrected for its size, with r²SCAN's changes of energy in a larger supercell of 128 atoms at four k-points", "program": "Our DFT code, after the semilocal runs in VASP 6.6.1, with our own scripts for the search, the relaxations and the size correction", "known_error": "As it's run here, against 9 measured levels of interstitials (all in Si or Ge), this method was 0.13 eV off on average, or 12% of the gap (28% at worst), where guessing mid-gap is 26% off. Any that it didn't find in the gap (2) count as at its edge. That missed our pass mark, since it lacked over a fifth of the levels. It gave no value for 1 more. As it's run here, against 33 measured levels of 4d and 5d metals on a site (21 in Si or Ge), this method was 0.12 eV off on average, or 10% of the gap (32% at worst), and mostly too high, where guessing mid-gap is 26% off. Any that it didn't find in the gap (6) count as at its edge. That passed our mark. The tests of the method as it's run here weren't blind: the calculation, and our rules for which values count, were refined after results on those cases had been seen, though nothing was fitted to them."}, "values": {"host_band_gap_eV": 1.66, "stable_charges": [1, -1], "further_charges_may_be_stable": true, "transition_levels": [{"charges": "+1/-1", "above_valence_band_eV": 1.32, "below_conduction_band_eV": 0.35}]}}, "DD-RSH-CAM": {"method": {"name": "DD-RSH-CAM supercell at one k-point, with the atoms relaxed from where r²SCAN left them after a search in PBEsol, and corrected for its size, with r²SCAN's changes of energy in a larger supercell of 128 atoms at four k-points", "program": "Our DFT code, after the semilocal runs in VASP 6.6.1, with our own scripts for the search, the relaxations and the size correction", "known_error": "As it's run here, against 9 measured levels of interstitials (all in Si or Ge), this method was 0.23 eV off on average, or 20% of the gap (54% at worst), and mostly too high, where guessing mid-gap is 26% off. Any that it didn't find in the gap (2) count as at its edge. That missed our pass mark, since it lacked over a fifth of the levels. It gave no value for 1 more. As it's run here, against 31 measured levels of 4d and 5d metals on a site (21 in Si or Ge), this method was 0.17 eV off on average, or 13% of the gap (32% at worst), and mostly too high, where guessing mid-gap is 25% off. Any that it didn't find in the gap (6) count as at its edge. That passed our mark. It gave no value for 2 more. The tests of the method as it's run here weren't blind: the calculation, and our rules for which values count, were refined after results on those cases had been seen, though nothing was fitted to them."}, "values": {"host_band_gap_eV": 1.78, "stable_charges": [1, -1], "further_charges_may_be_stable": true, "transition_levels": [{"charges": "+1/-1", "above_valence_band_eV": 1.39, "below_conduction_band_eV": 0.4}]}}}, "formation_energy_from_the_elements_in_mid_gap": {"about": "The guest comes from its element at 0 K, and any atom that it replaces returns to its own, so no compound limits their chemical potentials. The Fermi level is in the middle of HSE06's gap, and each method has its own lowest charge there. The elements have r²SCAN's structures and magnetic orders in each method, but for weak moments and moves worth under 0.05 eV, and any change that r²SCAN found in a larger supercell is added in each. Unless it's noted otherwise, the r²SCAN and rev-vdW-DF2 values are VASP's, shifted by our DFT code's difference from it on single points in r²SCAN. The HSE06 value comes from the same code and supercells as its levels, with no dispersion forces. The rev-vdW-DF2 value comes from single points in VASP on r²SCAN's structures and spins, at each charge within 0.5 eV of the lowest in r²SCAN. HSE06's and rev-vdW-DF2's formation energies haven't been checked against measurements.", "r²SCAN": {"no_value": "It isn't settled in this method."}, "HSE06": {"program": "our DFT code", "charge": 1, "energy_eV": 1.88, "by_charge_with_fermi_level_at_valence_band_top_eV": {"+1": 1.05, "−1": 3.68}}, "rev-vdW-DF2": {"no_value": "It isn't settled in this method."}}, "explaining_quantities": {"about": "These are for the first supercell, and the charges that came out stable, except those whose energy is only an estimate. Each functional relaxes from the last one's structure, and stops once it's predicted to gain under 8 meV more (16 in r²SCAN, after its first step), so distances may be a few hundredths of an Å off its own minimum, or still the last one's. One k-point can split bonds that should be equal, by as much as 6% for a soft centre in a narrow gap, and so a splitting of that size doesn't show a real distortion. A guest's move off its site may be false too. Orbitals are Kohn–Sham ones at the supercell's one k-point, which misses the band edges, and count from that functional's own valence-band top with no correction for the cell's charge, so they aren't transition levels. The nearest atoms needn't all be bonded.", "host_band_edges_on_r²SCAN's_structure_with_the_mean_potentials_aligned": {"r²SCAN": {"valence_band_top_eV": 0.0, "conduction_band_bottom_eV": 1.37}, "HSE06": {"valence_band_top_eV": -0.25, "conduction_band_bottom_eV": 1.4}}, "host_static_permittivity_in_r²SCAN_principal_values": [10.5, 10.5, 10.5], "r²SCAN": {"moments_and_shares": "within VASP's atomic spheres", "by_charge": {"+1": {"is_settled": false, "nearest_atoms_Å": {"Al": [2.51, 2.55, 2.6], "As": [2.54, 2.55], "Sb": [2.67]}, "the_cell's_moment_μB": 0, "highest_filled_orbital": {"eV": -0.11, "percent_on_the_guest": 6}, "lowest_empty_orbital": {"eV": 1.54, "percent_on_the_guest": 29}}, "0": {"is_settled": false, "nearest_atoms_Å": {"Al": [2.49, 2.53, 2.54, 2.8], "As": [2.71, 2.72], "Sb": [2.78]}, "largest_move_of_a_host_atom_Å": 0.2, "percent_of_the_trapped_carrier_on_the_guest": 37}, "-1": {"is_settled": false, "nearest_atoms_Å": {"Al": [2.5, 2.5, 2.5, 2.52], "As": [2.95, 2.97, 2.97, 3.04, 3.04, 3.05]}, "the_cell's_moment_μB": 0, "highest_filled_orbital": {"eV": 0.69, "percent_on_the_guest": 37}, "lowest_empty_orbital": {"eV": 2.04, "percent_on_the_guest": 1}}}}, "HSE06": {"moments_and_shares": "Hirshfeld's and Voronoi's, in our DFT code", "by_charge": {"+1": {"nearest_atoms_Å": {"Al": [2.51, 2.56, 2.61], "As": [2.53, 2.54], "Sb": [2.67]}, "largest_move_of_a_host_atom_Å": 0.21, "the_cell's_moment_μB": 0, "highest_filled_orbital": {"eV": -0.12, "percent_on_the_guest": 3}, "lowest_empty_orbital": {"eV": 1.9, "percent_on_the_guest": 12}}, "-1": {"nearest_atoms_Å": {"Al": [2.51, 2.51, 2.52, 2.53], "As": [2.95, 2.96, 2.96, 3.03, 3.03, 3.04]}, "largest_move_of_a_host_atom_Å": 0.13, "the_cell's_moment_μB": 0, "highest_filled_orbital": {"eV": 0.88, "percent_on_the_guest": 19}, "lowest_empty_orbital": {"eV": 2.35, "percent_on_the_guest": 0}}}}, "DD-RSH-CAM": {"moments_and_shares": "Hirshfeld's and Voronoi's, in our DFT code", "by_charge": {"+1": {"nearest_atoms_Å": {"Al": [2.52, 2.57, 2.61], "As": [2.54, 2.54], "Sb": [2.67]}, "largest_move_of_a_host_atom_Å": 0.21, "the_cell's_moment_μB": 0, "highest_filled_orbital": {"percent_on_the_guest": 3}, "lowest_empty_orbital": {"eV": 2.04, "percent_on_the_guest": 11}}, "-1": {"nearest_atoms_Å": {"Al": [2.52, 2.52, 2.52, 2.54], "As": [2.94, 2.95, 2.95, 3.02, 3.02, 3.03]}, "largest_move_of_a_host_atom_Å": 0.12, "the_cell's_moment_μB": 0, "highest_filled_orbital": {"eV": 0.93, "percent_on_the_guest": 19}, "lowest_empty_orbital": {"eV": 2.46, "percent_on_the_guest": 0}}}}}, "structure": {"host": {"relaxed_in": "r²SCAN", "relaxed_by": "our DFT code", "cell": {"a": 11.485}, "sites": [["Al", "16e", 0.13, 0.13, 0.13], ["Al", "16e", 0.6246, 0.6246, 0.6246], ["Sb", "4a", 0, 0, 0], ["As", "4b", 0.5, 0.5, 0.5], ["As", "24g", 0.5005, 0.25, 0.25]], "starting_structure": "an ordered model of a disordered alloy, made by putting other elements into a structure from the Materials Project or the Crystallography Open Database and relaxing it with the learned potential PET-OMat"}, "defect_in_r²SCAN": {"supercell_vectors_Å": [[0.0, 11.485, 0.0], [-11.485, 0.0, 0.0], [0.0, 0.0, 11.485]], "the_16_nearest_atoms_from_the_guest_by_charge_Å": {"+1, not settled": [["Al", 0.74, -0.74, 2.28], ["As", 2.31, 0.82, 0.68], ["As", -0.79, -2.31, 0.74], ["Al", -2.31, -0.78, -0.77], ["Al", 0.81, 2.34, -0.79], ["Sb", -0.79, 0.85, -2.41], ["As", 2.09, -2.08, -2.17], ["Al", -2.14, 2.16, 2.07], ["As", -0.73, 0.75, 3.57], ["As", -3.62, 0.75, 0.64], ["Al", 0.7, -3.61, -0.78], ["As", -0.73, 3.64, 0.64], ["Al", 3.63, -0.68, -0.79], ["Al", 0.76, -0.74, -3.75], ["As", 2.2, -2.18, 3.56], ["Al", 3.52, 2.38, 2.14]], "0, not settled": [["Al", 1.18, -1.17, 1.85], ["Al", -1.88, -1.22, -1.17], ["Al", 1.23, 1.9, -1.16], ["As", -0.32, -2.68, 0.3], ["As", 2.69, 0.34, 0.29], ["Sb", -0.32, 0.35, -2.74], ["Al", -1.62, 1.63, 1.6], ["As", -0.28, 0.3, 3.25], ["As", -3.25, 0.3, 0.24], ["As", -0.28, 3.27, 0.24], ["Al", 1.13, -4.03, -1.17], ["Al", 4.04, -1.12, -1.17], ["As", 2.55, -2.54, -2.56], ["Al", 1.21, -1.2, -4.11], ["Al", -1.86, -3.96, 1.7], ["Al", 3.96, 1.87, 1.7]], "-1, not settled": [["Al", -1.42, -1.41, -1.5], ["Al", 1.5, -1.41, 1.42], ["Al", -1.42, 1.5, 1.42], ["Al", 1.45, 1.46, -1.45], ["As", 0.04, -2.95, -0.04], ["As", 0.04, 0.05, 2.96], ["As", -2.97, 0.05, -0.04], ["As", 3.04, 0.04, -0.02], ["As", 0.02, 0.04, -3.04], ["As", 0.02, 3.05, -0.03], ["Al", -1.35, -4.37, 1.35], ["Al", -1.35, -1.34, 4.38], ["Al", -4.38, -1.34, 1.35], ["Al", 1.42, -4.38, -1.43], ["Al", 1.43, 1.44, 4.39], ["Al", -4.39, 1.43, -1.43]]}}}, "notes": {"on all the methods": ["Charges from +3 to −1 were calculated, in a supercell of 64 atoms whose images lie 11.5 Å apart. There, at one mean-value k-point, away from Γ, VASP relaxed 130 defect structures with PBEsol, and then, with r²SCAN, the best at each charge that the defect held. A relaxation stops, often at its first step in the second functional, once it is predicted to gain under 4 meV more in the first or 8 meV in the second (16 after its first step), and that gain is counted. One that runs out of steps may have up to 50 meV left. The size correction (after Kumagai and Oba) uses a static permittivity of 10.5. Of the structures in PBEsol, 84 began from random places, at charges of +3, +1, 0 and −1, and nine of these came to no usable end. An earlier best structure at each such charge was also relaxed further in PBEsol, towards a tolerance of 0.2 meV. Where PBEsol left other forms near the best there, the lowest few were relaxed in r²SCAN too. Last, five in PBEsol began from the best structure of a nearby charge. That stage found no clearly lower state that is counted. Since the first supercell's size can decide between close structures, two more of them, at charges of +1 and −1, were relaxed in r²SCAN in a larger one too. No clearly lower state came of that.", "Only its likeliest places and some random ones were calculated, so a lower one may have been missed.", "A guest that takes a host atom's site, and leaves that atom between the others, can count as this defect too, but the search often misses such forms. The values aren't compared with those of the two as separate defects, which may cost less.", "Only the nearest neighbours are listed, so longer bonds may be left out.", "Every value leaves out spin–orbit coupling, which in r²SCAN narrows the host's gap by 0.13 eV (9%). It is strong in the 5d shell of Au, so any level or spin that involves that shell is less sure.", "The host was relaxed with its symmetry kept. On a coarser k-mesh that both codes took, VASP's gap with the supercell's PAW files differs from our DFT code's in HSE06 by +0.020 eV (+1.2%), and in DD-RSH-CAM by +0.085 eV (+4.8%). The conduction-band bottom is set by our DFT code's gap, so depths below it from VASP's cells would change by as much against VASP's own.", "DD-RSH-CAM's share of exact exchange comes from the electronic permittivity in r²SCAN, and wasn't made self-consistent. Fitted to the screening in the random-phase approximation on r²SCAN's bands, its inverse range is 1.18 Å⁻¹.", "The search can still miss a lower structure. In 91 settled defects of a random sample, twelve further random starting structures at each charge that they held lowered the least energy at some Fermi level by over 0.1 eV in 11, in r²SCAN's first supercell. The median of those falls was 0.4 eV (17% of the gap), and the largest 1.9 eV. Counting unstable charges too, 27 of 424 states fell by over 0.1 eV. This record's search had one more round than was tested there, and how often that still misses a structure wasn't measured.", "To scale any error here, 0.1 eV is 6% of this crystal's gap in HSE06. The tests and other runs of ours that the methods' notes cite mostly used earlier builds of the programs."], "on r²SCAN": ["Aligned by the mean electrostatic potential, HSE06's valence-band top lies 0.25 eV below r²SCAN's, and its conduction-band bottom 0.03 eV above r²SCAN's, whose gap is 1.37 eV with the supercell's settings. Unless it is said below, a deep level stays put while those edges move, so its depth changes by that edge's shift.", "With r²SCAN, VASP also relaxed the states that are stable or nearly so in a larger supercell, of 128 atoms whose images lie 16.2 Å apart, and corrected them likewise. That changed their energies by +0.04 eV at +1, +0.03 eV at 0, +0.02 eV at 0 with the electron trapped and +0.08 eV at −1. In that cell they and the perfect crystal were last relaxed with four k-points in place of one, which by itself changed their energies by up to 0.05 eV, except that a state with a trapped or a widely spread carrier kept one, and takes that change from a state without it. The results include those changes, while the structures and the relaxation that follows a capture are the first cell's. Any other charge takes the change of the nearest one that was repeated without a trapped carrier. Counting from the valence-band top, the first cell alone gave (+1/0) at 1.22 eV; (0/−1) at 1.27 eV. Not all of that is settled.", "At a charge of +1, it has 3 Al at 2.51 to 2.60 Å, 2 As at 2.54 Å and 1 Sb at 2.67 Å. At a charge of −1, it has 4 Al at 2.51 Å and 6 As at 2.95 to 3.05 Å. At a charge of 0 the defect has the localised electron. 37% of its orbital is on one Au, with 6% on one As nearby. The Au's 3 bonds to Al, of 2.51 to 2.60 Å, shorten by between 0.02 and 0.06 Å. The Au moves 0.73 Å relative to those neighbours.", "These energies put the crystal 20 meV per atom above its competing phases of other formulas, which is within the functional's error, so it is taken as level with them, which narrows the chemical potentials' range or fixes them. From its element at 0 K, whatever else that would form, it costs 0.37 eV less.", "The following capture's numbers are only for information, and aren't settled, since the energy of one of its two charges isn't. At a charge of 0 the defect can capture a hole from the valence-band top, which frees 1.20 eV. The atoms then move, by 10.4 amu^½ Å in mass-weighted distance, and give 0.37 eV to phonons, so the emission peaks at 0.83 eV. Of that relaxation, 0.03 eV is the correction for the cell's size, mostly for the ions' polarisation beyond it. The motion and its forces are only those within the cell. By the forces that set off that motion, the phonons' mean energy is 23 meV, and so the Huang–Rhys factor is 16. That makes the band 0.21 eV wide at half its height in the cold, and 0.34 eV at 300 K. The two states' parabolas cross 0.47 eV up, which is the classical barrier to capture without light. Any error in HSE06's gap passes into these energies.", "Where Au has a partly filled d or f shell, its levels are less sure, since r²SCAN misplaces such a shell.", "At a charge of 0 the electron is loosely trapped. In our tests such ones came out up to 1.1 eV deeper than in HSE06, so that charge's energy and levels aren't settled. That charge may be the lowest in mid-gap, so the energy there isn't settled.", "These numbers aren't settled, and are only for information. The charges that came out stable are +1, 0 and −1. With the Fermi level at the valence-band top, the formation energy came out at 2.63 eV at a charge of 0. A localised carrier's energy is from an orbital of the distorted cell without it, and moves with its band edge from r²SCAN to HSE06. Counted from the valence-band top, the runs put the level (+1/0) at 1.20 eV and the level (0/−1) at 1.32 eV. In mid-gap the formation energy came out at 2.26 eV.", "At a charge of +3, where it isn't stable, the last carriers may be the band's own, which only so small a cell holds near the defect.", "The chemical potentials rest on energies at 0 K in r²SCAN, by our DFT code, of the elements, the host and any competing phases, each relaxed within its symmetry and searched for lower magnetic states in small cells. Those phases were picked from lists of known and predicted crystals by earlier calculations and learned potentials' estimates, so one may have been missed. Unmeasured cells that seem to be only the host with a little of the guest weren't counted."], "on HSE06": ["Our DFT code then relaxed the perfect cell and five of the defect's structures in HSE06, on the same lattice. The perfect cell's atoms moved by up to 0.01 Å, which gained 0.00 eV, and the defect's structures were given the same moves beforehand. The valence-band top and the gap of 1.66 eV are HSE06's by our DFT code for the crystal's own cell, whose atoms were relaxed likewise, but on a k-mesh and with its symmetry kept. That widened the gap by 0.01 eV.", "At each structure's end our DFT code searched for a lower electronic state, with the net spin free. The atoms were held in that search, so it can miss a state that is lower only once they have moved. For the states that count it found none more than 0.03 eV lower.", "With r²SCAN, VASP also relaxed the states that are stable or nearly so in a larger supercell, of 128 atoms whose images lie 16.2 Å apart, and corrected them likewise. That changed their energies by +0.04 eV at +1, +0.02 eV at 0 and +0.08 eV at −1. In that cell they and the perfect crystal were last relaxed with four k-points in place of one, which by itself changed their energies by up to 0.05 eV, except that a state with a trapped or a widely spread carrier kept one, and takes that change from a state without it. HSE06 wasn't run in that cell, and its energies at those charges are given the same changes. Any other charge takes the change of the nearest one that was repeated without a trapped carrier. Where its own electron is spread and not trapped, that state takes the change of the one without it.", "As the Fermi level rises through the gap, the defect's charge goes from +1 to −1. (+1/−1) lies 1.32 eV above the valence-band top and 0.35 eV below the conduction-band bottom. It takes more than one electron at once, but there the charge 0 lies 0.04 eV higher, so near that a negative U isn't shown.", "Counting from the valence-band top, the study from r²SCAN's energies, in HSE06's gap of 1.65 eV on r²SCAN's structure, has (+1/0) at 1.20 eV; (0/−1) at 1.32 eV. That study's energy at a charge of 0 isn't plain r²SCAN's, whose self-interaction tends to spread a carrier. The trapped electron's energy is taken from its orbital, as calculated in the same structure without that carrier. Not all of that study's levels are settled.", "At a charge of +1, it has 3 Al at 2.51 to 2.61 Å, 2 As at 2.54 Å and 1 Sb at 2.67 Å. At a charge of −1, it has 4 Al at 2.52 Å and 6 As at 2.95 to 3.04 Å.", "The defect's own relaxation in HSE06 gained 0.03 eV at +3, 0.02 eV at +1, 0.02 eV at 0 and 0.02 eV at −1. With self-interaction taken out, the study in r²SCAN traps an electron 0.45 eV from the conduction-band bottom, at a charge of 0. Methods can differ by half an eV or more on such a carrier, even on one structure.", "The following capture's numbers are only for information, and aren't settled, since one of its two states isn't counted as stable. At a charge of −1 the defect can capture a hole from the valence-band top, which frees 1.27 eV. The atoms then rearrange, by 49.2 amu^½ Å in mass-weighted distance, and give 0.14 eV to phonons, so the emission peaks at 1.13 eV. Of that relaxation, 0.03 eV is the correction for the cell's size, mostly for the ions' polarisation beyond it. The motion and its forces are only those within the cell. An atom moves by 1.5 Å or more, even to the nearest copy of the final structure. By the forces that set off that motion, the phonons' mean energy is 41 meV, and so the Huang–Rhys factor is 3.6. That makes the band 0.18 eV wide at half its height in the cold, and 0.22 eV at 300 K. The two states' parabolas cross 2.2 eV up, which is the classical barrier to capture without light. Any error in HSE06's gap passes into these energies. This capture is at the level (0/−1), 1.27 eV above the valence-band top and 0.39 eV below the conduction-band bottom. That isn't among the levels above, since the state at a charge of 0 misses being stable by 0.04 eV where it comes nearest. In that state, with one unpaired electron, it has 4 Al at 2.50 to 2.82 Å, 2 As at 2.71 Å and 1 Sb at 2.78 Å.", "Where Au has a partly filled d or f shell, its levels are less sure, since its starting structures and spins come from semilocal functionals, and a hybrid too can misplace such a shell."], "on DD-RSH-CAM": ["Our DFT code then relaxed the perfect cell and five of the defect's structures in DD-RSH-CAM, on the same lattice. The perfect cell's atoms moved by up to 0.01 Å, which gained 0.00 eV, and the defect's structures were given the same moves beforehand. The valence-band top and the gap of 1.78 eV are DD-RSH-CAM's by our DFT code for the crystal's own cell, whose atoms were relaxed likewise, but on a k-mesh and with its symmetry kept. That hardly changed the gap. DD-RSH-CAM's share of exact exchange falls from 100% at short range to 12% at long range, which is the inverse of the crystal's electronic permittivity, and is half way between at 0.4 Å.", "At each structure's end our DFT code searched for a lower electronic state, with the net spin free. The atoms were held in that search, so it can miss a state that is lower only once they have moved. For the states that count it found none more than 0.03 eV lower.", "With r²SCAN, VASP also relaxed the states that are stable or nearly so in a larger supercell, of 128 atoms whose images lie 16.2 Å apart, and corrected them likewise. That changed their energies by +0.04 eV at +1, +0.02 eV at 0 and +0.08 eV at −1. In that cell they and the perfect crystal were last relaxed with four k-points in place of one, which by itself changed their energies by up to 0.05 eV, except that a state with a trapped or a widely spread carrier kept one, and takes that change from a state without it. DD-RSH-CAM wasn't run in that cell, and its energies at those charges are given the same changes. Any other charge takes the change of the nearest one that was repeated without a trapped carrier. Where its own electron is spread and not trapped, that state takes the change of the one without it.", "As the Fermi level rises through the gap, the defect's charge goes from +1 to −1. (+1/−1) lies 1.39 eV above the valence-band top and 0.40 eV below the conduction-band bottom. It takes more than one electron at once, but there the charge 0 lies 0.03 eV higher, so near that a negative U isn't shown.", "Counting from the valence-band top, the study from r²SCAN's energies, in HSE06's gap of 1.7 eV, has (+1/0) at 1.20 eV; (0/−1) at 1.32 eV. That puts (+1/0) 0.45 eV and (0/−1) 0.33 eV below HSE06's conduction-band bottom. That study's energy at a charge of 0 isn't plain r²SCAN's, whose self-interaction tends to spread a carrier. The trapped electron's energy is taken from its orbital, as calculated in the same structure without that carrier. Not all of that study's levels are settled.", "At a charge of +1, it has 3 Al at 2.52 to 2.61 Å, 2 As at 2.54 Å and 1 Sb at 2.67 Å. At a charge of −1, it has 4 Al at 2.53 Å and 6 As at 2.94 to 3.03 Å.", "The defect's own relaxation in DD-RSH-CAM gained 0.02 eV at +3, 0.02 eV at +1, 0.03 eV at 0 and 0.02 eV at −1. With self-interaction taken out, the study in r²SCAN traps an electron 0.45 eV from the conduction-band bottom, at a charge of 0. Methods can differ by half an eV or more on such a carrier, even on one structure.", "The following capture's numbers are only for information, and aren't settled, since one of its two states isn't counted as stable. At a charge of −1 the defect can capture a hole from the valence-band top, which frees 1.36 eV. The atoms then rearrange, by 49.5 amu^½ Å in mass-weighted distance, and give 0.10 eV to phonons, so the emission peaks at 1.26 eV. Of that relaxation, 0.03 eV is the correction for the cell's size, mostly for the ions' polarisation beyond it. The motion and its forces are only those within the cell. An atom moves by 1.5 Å or more, even to the nearest copy of the final structure. They relax too little within the cell for the phonons' energy to be told from noise, but by a classical estimate the band is 0.17 eV wide at half its height at 300 K. As it came, that energy is 52 meV, for a Huang–Rhys factor of 1.9, which is only for information. The two states' parabolas cross 4.1 eV up, which is the classical barrier to capture without light. Any error in DD-RSH-CAM's gap passes into these energies. This capture is at the level (0/−1), 1.36 eV above the valence-band top and 0.43 eV below the conduction-band bottom. That isn't among the levels above, since the state at a charge of 0 misses being stable by 0.03 eV where it comes nearest. In that state, with one unpaired electron, it has 4 Al at 2.51 to 2.82 Å, 2 As at 2.72 Å and 1 Sb at 2.78 Å.", "Where Au has a partly filled d or f shell, its levels are less sure, since its starting structures and spins come from semilocal functionals, and a hybrid too can misplace such a shell."]}, "run_times": ["HSE06 single point, with a search for lower states, in our DFT code, 2 runs (64 to 65 atoms): 145 to 334 s each on 8 vCPUs (AMD EPYC).", "HSE06 relaxation, with a search for lower states, in our DFT code, 7 runs (64 to 65 atoms): 131 to 905 s each on 8 vCPUs (Intel Xeon).", "HSE06 band edges of the host in our DFT code, 2 runs (16 atoms): 30 to 36 s each on 16 vCPUs (Intel Xeon).", "HSE06 relaxation of the host's own cell in our DFT code (16 atoms): 30 s on 8 vCPUs (AMD EPYC).", "DD-RSH-CAM single point, with a search for lower states, in our DFT code, 2 runs (64 to 65 atoms): 316 to 431 s each on 8 vCPUs (Intel Xeon).", "DD-RSH-CAM relaxation, with a search for lower states, in our DFT code, 7 runs (64 to 65 atoms): 217 to 1,246 s each on 8 vCPUs (AMD EPYC, Intel Xeon).", "DD-RSH-CAM band edges of the host in our DFT code (16 atoms): 49 s on 16 vCPUs (Intel Xeon).", "DD-RSH-CAM relaxation of the host's own cell in our DFT code (16 atoms): 45 s on 8 vCPUs (AMD EPYC).", "HSE06 single point of a reference in our DFT code (1 atoms): 9 s on 8 vCPUs (AMD EPYC).", "r²SCAN single point, with a search for lower states, in our DFT code, 4 runs (64 to 65 atoms): 48 to 109 s each on 8 vCPUs (Intel Xeon).", "r²SCAN single point of a reference in our DFT code (1 atoms): 3 s on 8 vCPUs (AMD EPYC)."]}